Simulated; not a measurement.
{"formula": "Pd8Au2As", "space_group": "P4/mmm", "property": "optical response and colour of a metal", "method": {"name": "r²SCAN", "program": "dft", "known_error": "In our tests on 21 metals, its reflectance near 633 nm missed the measured one by 4 percentage points in the median, but by 19 to 28 in copper, TiN and AuAl₂, and in an earlier test by 38 in VN."}, "notes": ["The spectrum is that of independent particles, without local fields or spin–orbit coupling. The free electrons' damping isn't calculated, but taken as 0.1 eV. The transitions between bands are smeared by 0.1 eV, and their lifetimes, which would smooth peaks and dips, are left out.", "A reflectance is a flat surface's at normal incidence, and the colour is that of its mirror reflection in daylight. They and ε are means over polarisations. The film is free-standing and has that mean ε, and the sunlight is AM1.5G. The sphere is far smaller than the wavelength, and a value for a range is a mean over photon energy.", "The lowest plasmon is taken as the first energy at which ε₁ rises through zero with an ε₂ under 2, or under 5 if that zero is sharp."], "structure": {"cell": {"a": 3.983, "c": 10.956}, "sites": [["Pd", "2e", 0, 0.5, 0.5], ["Pd", "2g", 0, 0, 0.3183], ["Pd", "4i", 0, 0.5, 0.1347], ["Au", "2h", 0.5, 0.5, 0.3206], ["As", "1a", 0, 0, 0]], "relaxed_in": "r²SCAN", "starting_structure": "a guess, made by putting other elements into another crystal's structure, and relaxing or resizing it with learned potentials"}, "values": {"unscreened_plasma_energy_of_free_electrons_eV": 3.84, "least_unscreened_plasma_energy_over_polarisations_eV": 3.5, "polarisation_of_plasmon_and_onset": "across c", "lowest_plasmon_eV": null, "interband_onset_eV": null, "reflectance_percent": {"450 nm": 56, "550 nm": 61, "633 nm": 60, "650 nm": 60}, "permittivity_at_633_nm": {"ε1": -6.4, "ε2": 19}, "interband_ε2": {"0.5 eV": 97, "0.75 eV": 66, "1 eV": 41, "1.25 eV": 31, "1.5 eV": 24, "2 eV": 19, "3 eV": 10, "5 eV": 5.0}, "plasmonic_quality_−ε1/ε2_at_633_nm": 0.34, "colour_CIELAB": {"L*": 82, "a*": -1, "b*": 4, "C*": 4}, "sunlight_absorbed_by_an_opaque_piece_percent": 34, "daylight_through_a_10_nm_film_percent": 25, "width_of_hyperbolic_range_eV": 0.0, "absorption_of_a_small_sphere_in_water_um2_per_um3": {"400 to 700 nm": 19, "700 to 1350 nm": 4.5}, "mean_interband_ε2_from_800_to_2500_nm": 48}, "ground_state": {"method": "r²SCAN", "program": "dft", "energy_above_hull_meV_per_atom": 0, "magnetic_order": "none"}, "notes_on_the_results": {"notes": ["The free electrons' plasma energy is 3.84 eV (4.0 across c and 3.5 along c). The plasmon is given for light polarised across c, where the crystal conducts best. That polarisation's ε₁ first rises through zero at 6.61 eV, but with an ε₂ of 3.3 that is too damped to count as a plasmon. With such a loss a zero counts only if its width is under a fifth of its energy, and this one's width is 4.18 eV. That polarisation has no plasmon up to 24 eV.", "For light polarised across c, the ε₂ of the transitions between bands is already over 1 at 0.3 eV, the lowest energy that is looked at, so no onset is given.", "The absorption of a small sphere of it in water has no strong, clear peak between 0.5 and 5 eV, but rises to 91 μm² per μm³ by 5 eV. The sphere's plasmon needs ε₁ near −3.5 and a small ε₂.", "From 6.61 eV to 6.74 eV, ε₁ is negative for one polarisation and positive for another. But to count as hyperbolic it has to be larger in size than ε₂ in both, and no such range is 0.05 eV wide. Within that stretch it comes nearest at 6.69 eV, where ε is 0.13 + 3.2i across c and −0.13 + 3.5i along c."]}, "run_times": {"this_property": ["r²SCAN single point with independent-particle optics (11 atoms, 324 k-points, 162-point k-mesh for the optics, 193 bands, k·p interpolation between the k-points): 1.8 min on 4 vCPUs (AMD EPYC)."]}}